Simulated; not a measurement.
{"series": "Defects between the atoms in InAs, at a charge of +2, as scatterers of heat", "what_changes": "the guest", "about": "These values are gathered from the members' own records, and the series may have further members that aren't given here. A pair of members is compared in the methods that have both. The methods disagree on it if two put it in opposite orders, each by more than any stated margin, and it's otherwise too close to tell if one is within that margin. Signs are counted likewise. A percentage is null where the mean size is within the margin. Agreement between methods doesn't show that they're right.", "quantities": [{"quantity": "the thermal resistivity that 1e20 defects per cm³ add at 300 K, in m K/kW", "methods_and_checks": ["Each value is from VASP's force constants in that method, our T-matrix for one defect, and phono3py's Boltzmann equation, with our own sum over the three lowest branches. HSE06 and PBEsol take part of their force constants from r²SCAN, so the three aren't independent. Scattering by free carriers is left out, and for dopants that give them the measured added resistivity is typically four times r²SCAN's. For other impurities r²SCAN's is typically off by a factor of 1.6, either way. Both missed our pass mark of 1.5. Defects nearly always lower the conductivity, so the tally of signs says little here."], "members": [{"member": "Mg", "r²SCAN": 16.0, "HSE06": 14.5, "PBEsol": 19.0}, {"member": "Si", "r²SCAN": 20.4, "HSE06": 17.7, "PBEsol": 22.8}, {"member": "Zn", "r²SCAN": 23.3}], "agreement": {"all methods": {"on_each_member's_sign": {"agree": 2, "disagree": 0}, "on_each_pair's_order": {"agree": 1, "disagree": 0}}, "HSE06 against r²SCAN": {"on_each_member's_sign": {"agree": 2, "disagree": 0}, "on_each_pair's_order": {"agree": 1, "disagree": 0}, "mean_difference": -2.1, "mean_absolute_difference_as_percent_of_the_mean_size": 11.5, "mean_absolute_difference_in_changes_between_members_as_percent_of_their_mean_size": 27.3}, "PBEsol against r²SCAN": {"on_each_member's_sign": {"agree": 2, "disagree": 0}, "on_each_pair's_order": {"agree": 1, "disagree": 0}, "mean_difference": 2.7, "mean_absolute_difference_as_percent_of_the_mean_size": 14.8, "mean_absolute_difference_in_changes_between_members_as_percent_of_their_mean_size": 13.6}}}, {"quantity": "the fall in the conductivity, as a mean over directions, at 300 K with 1e20 defects per cm³, in per cent", "methods_and_checks": ["Each value is from VASP's force constants in that method, our T-matrix for one defect, and phono3py's Boltzmann equation, with our own sum over the three lowest branches. HSE06 and PBEsol take part of their force constants from r²SCAN, so the three aren't independent. Scattering by free carriers is left out, and for dopants that give them the measured added resistivity is typically four times r²SCAN's. For other impurities r²SCAN's is typically off by a factor of 1.6, either way. Both missed our pass mark of 1.5. Defects nearly always lower the conductivity, so the tally of signs says little here."], "members": [{"member": "Mg", "r²SCAN": 28.9, "HSE06": 29.1, "PBEsol": 29.0}, {"member": "Si", "r²SCAN": 34.0, "HSE06": 33.5, "PBEsol": 32.9}, {"member": "Zn", "r²SCAN": 37.1}], "agreement": {"margin": 1.0, "all methods": {"on_each_member's_sign": {"agree": 2, "disagree": 0}, "on_each_pair's_order": {"agree": 1, "disagree": 0}}, "HSE06 against r²SCAN": {"on_each_member's_sign": {"agree": 2, "disagree": 0}, "on_each_pair's_order": {"agree": 1, "disagree": 0}, "mean_difference": -0.15, "mean_absolute_difference_as_percent_of_the_mean_size": 1.1, "mean_absolute_difference_in_changes_between_members_as_percent_of_their_mean_size": 13.7}, "PBEsol against r²SCAN": {"on_each_member's_sign": {"agree": 2, "disagree": 0}, "on_each_pair's_order": {"agree": 1, "disagree": 0}, "mean_difference": -0.5, "mean_absolute_difference_as_percent_of_the_mean_size": 1.9, "mean_absolute_difference_in_changes_between_members_as_percent_of_their_mean_size": 23.5}}}]}